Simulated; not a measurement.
{"formula": "Ag3Sc3HfS8", "space_group": "C2/m", "property": "phonon spectrum", "method": {"name": "harmonic phonons by finite displacements in r²SCAN", "program": "Our DFT code for the forces and phonopy 4.13 for the interpolation, with our own scripts for the force constants and sums", "known_error": "In our tests of r²SCAN, 11 of 136 crystals with a measured structure had an imaginary mode, and in 7 crystals whose lowest mode was at 20i to 73i cm⁻¹, VASP's lay within 9 cm⁻¹ of it."}, "notes": ["The force constants are from frozen waves at 6 distinct wavevectors, on a superlattice that is at least 14 Å across.", "The LO–TO splitting is from Born charges and ε∞ found by perturbation theory in our DFT code with r²SCAN.", "The optical frequencies at Γ are without the shift of the longitudinal modes.", "The zone's boundary is listed only where a wave doubles the cell.", "The dispersion's lines are in the reciprocal axes of the conventional cell, and run from Γ up to the wave that doubles the primitive cell. A point with * is interpolated, which is least sure for the lowest branches, and can make a real mode imaginary. At ζ = 0 the longitudinal modes have their shift for that direction.", "A negative frequency is an imaginary one.", "Wavevectors q are in the reciprocal axes of the conventional cell.", "The values leave out spin–orbit coupling.", "The remaining notes are on the crystal's structure and ground state.", "r²SCAN puts Cu's and Ag's filled d levels too high, so such a compound's gap is typically 0.6 to 1.1 eV too narrow, and can close."], "caution": "Some of these results are doubtful; see the notes after them.", "values": {"has_imaginary_modes": true, "most_imaginary_frequency_cm-1": -42, "most_imaginary_at": "Γ", "highest_frequency_cm-1": 370, "optical_frequencies_at_gamma_cm-1": [-42, -37, -35, -31, -16, 14, 52, 66, 78, 90, 96, 110, 121, 139, 147, 186, 198, 201, 202, 204, 208, 210, 210, 218, 222, 229, 230, 244, 247, 248, 251, 261, 271, 298, 307, 309, 314, 316, 317, 321, 325, 328], "highest_longitudinal_frequency_at_gamma_cm-1": 370, "frequencies_at_zone_boundary_cm-1": {"q = (1, 0, 1/2)": [-38, -31, -27, -24, -10, 19, 35, 56, 60, 73, 92, 94, 96, 102, 103, 110, 167, 172, 176, 183, 195, 200, 200, 202, 219, 225, 240, 242, 244, 248, 253, 254, 258, 260, 278, 279, 281, 293, 307, 307, 310, 316, 319, 331, 359], "q = (1, 0, 0)": [-38, -31, -27, -23, -16, 2, 50, 60, 61, 66, 76, 91, 98, 109, 113, 124, 167, 181, 184, 190, 201, 201, 201, 203, 217, 225, 242, 244, 245, 249, 250, 251, 257, 268, 288, 290, 290, 296, 302, 307, 309, 314, 314, 318, 325], "q = (0, 0, 1/2)": [-37, -33, -30, -11, -4, 18, 22, 27, 49, 92, 94, 97, 101, 101, 105, 117, 125, 136, 179, 191, 194, 197, 203, 207, 212, 212, 228, 231, 232, 233, 240, 255, 259, 260, 266, 266, 288, 300, 307, 309, 315, 317, 323, 323, 364], "q = (1/2, 1/2, 0)": [-36, -34, -31, -19, -16, 18, 42, 46, 60, 64, 76, 85, 91, 110, 117, 139, 155, 163, 182, 190, 199, 202, 209, 216, 217, 231, 235, 239, 242, 242, 244, 244, 262, 270, 277, 285, 299, 301, 302, 307, 310, 316, 318, 320, 328], "q = (1/2, 1/2, 1/2)": [-35, -33, -29, -22, -19, 14, 44, 64, 78, 80, 91, 92, 103, 103, 107, 116, 155, 162, 174, 183, 198, 201, 214, 219, 223, 230, 235, 238, 240, 243, 246, 246, 262, 264, 268, 272, 282, 290, 307, 310, 314, 314, 320, 334, 356]}, "dispersion_cm-1": {"(ζ, 0, 0)": {"ζ = 0": [-42, -35, -33, -17, 0, 0, 0, 3, 27, 52, 66, 78, 96, 97, 113, 121, 139, 151, 187, 198, 202, 203, 208, 210, 210, 218, 222, 229, 230, 230, 247, 248, 251, 261, 271, 276, 299, 309, 310, 314, 316, 317, 321, 327, 356], "ζ = 1/2*": [-38, -32, -31, -17, 10, 24, 36, 37, 54, 62, 72, 72, 100, 100, 114, 122, 149, 158, 190, 193, 196, 199, 206, 208, 218, 228, 230, 231, 237, 241, 249, 259, 261, 263, 272, 276, 286, 299, 302, 307, 308, 318, 319, 329, 348], "ζ = 1": [-38, -31, -27, -23, -16, 2, 50, 60, 61, 66, 76, 91, 98, 109, 113, 124, 167, 181, 184, 190, 201, 201, 201, 203, 217, 225, 242, 244, 245, 249, 250, 251, 257, 268, 288, 290, 290, 296, 302, 307, 309, 314, 314, 318, 325]}, "(0, ζ, 0)": {"ζ = 0": [-39, -37, -33, -31, -17, 0, 0, 0, 14, 52, 66, 77, 90, 101, 110, 121, 140, 147, 186, 201, 202, 204, 205, 208, 210, 218, 222, 225, 230, 244, 245, 247, 251, 261, 271, 299, 307, 309, 310, 316, 317, 321, 325, 328, 348], "ζ = 1/2*": [-36, -34, -29, -27, -15, 12, 35, 53, 60, 69, 76, 87, 97, 111, 114, 136, 143, 173, 183, 195, 196, 204, 215, 216, 220, 225, 230, 234, 242, 242, 243, 259, 262, 263, 275, 275, 284, 302, 304, 305, 314, 321, 321, 332, 341], "ζ = 1": [-38, -31, -27, -23, -16, 2, 50, 60, 61, 66, 76, 91, 98, 109, 113, 124, 167, 181, 184, 190, 201, 201, 201, 203, 217, 225, 242, 244, 245, 249, 250, 251, 257, 268, 288, 290, 290, 296, 302, 307, 309, 314, 314, 318, 325]}, "(0, 0, ζ)": {"ζ = 0": [-42, -35, -33, -17, 0, 0, 0, 4, 28, 53, 66, 78, 92, 96, 111, 121, 139, 148, 186, 198, 201, 202, 204, 208, 210, 210, 218, 222, 229, 230, 245, 247, 248, 251, 261, 271, 299, 308, 309, 314, 316, 317, 321, 327, 365], "ζ = 1/4*": [-39, -35, -31, -14, 4, 11, 17, 27, 45, 69, 81, 85, 93, 96, 109, 120, 137, 142, 182, 194, 196, 199, 204, 209, 210, 211, 224, 226, 231, 237, 243, 248, 253, 254, 260, 268, 296, 304, 311, 312, 317, 317, 320, 323, 365], "ζ = 1/2": [-37, -33, -30, -11, -4, 18, 22, 27, 49, 92, 94, 97, 101, 101, 105, 117, 125, 136, 179, 191, 194, 197, 203, 207, 212, 212, 228, 231, 232, 233, 240, 255, 259, 260, 266, 266, 288, 300, 307, 309, 315, 317, 323, 323, 364]}}, "density_of_states": {"bin_width_cm-1": 20, "percent_of_modes": [2, 2, 4, 5, 6, 5, 2, 3, 2, 6, 8, 8, 9, 6, 5, 10, 5, 1, 0], "percent_imaginary": 10.9}, "mean_frequency_cm-1": null, "zero_point_energy_meV_per_atom": null, "vibrational_entropy_J_per_K_mol_atoms": null, "isochoric_heat_capacity_J_per_K_mol_atoms": null}, "structure": {"cell": {"a": 13.014, "b": 7.448, "c": 10.083, "beta": 139.42}, "sites": [["Ag", "2a", 0, 0, 0], ["Ag", "4e", 0.25, 0.25, 0], ["Sc", "2c", 0, 0, 0.5], ["Sc", "4f", 0.25, 0.25, 0.5], ["Hf", "2d", 0, 0.5, 0.5], ["S", "4i", 0.0383, 0, 0.2832], ["S", "4i", 0.4615, 0, 0.7126], ["S", "8j", 0.2102, 0.2523, 0.7164]], "relaxed_in": "r²SCAN", "starting_structure": "a calculated one from the Alexandria database"}, "ground_state": {"method": "r²SCAN", "program": "our DFT code", "energy_above_hull_meV_per_atom": 39, "magnetic_order": "none"}, "notes_on_the_results": {"notes": ["There are imaginary modes at 6 of the 6 wavevectors that were calculated. The lowest calculated mode is 42i cm⁻¹ at Γ. It has 70% of its kinetic energy on Ag, 14% on S and 11% on Hf, and moves the atoms mostly along b. Ag moves furthest. So the crystal would distort at 0 K, unless zero-point motion prevents it. Heat can make such a structure stable, which harmonic phonons can't show.", "The sums over the modes don't count as values, since they need every mode to be real. With every imaginary mode, which is 10.9% of all, taken as a real one of the same size, the sums over the zone give a mean frequency of 184 cm⁻¹, a zero-point energy of 34.2 meV per atom, and at 298 K an entropy of 36.0 and a heat capacity of 23.0 J/(K·mol of atoms).", "The remaining notes are on the crystal's structure and ground state.", "The crystal's relaxation moved far from the starting structure."]}, "run_times": {"this_property": ["Our DFT code, r²SCAN single point, 128 runs: from 13 s (15 atoms, 128 k-points) to 1.9 min (30 atoms, 64 k-points) on 16 vCPUs, summing to 93 min.", "Our DFT code, r²SCAN DFPT permittivity and Born charges with their ground state (15 atoms, 72 k-points, further k-points of its own for the field's response): 92 s on 16 vCPUs (AMD EPYC).", "phonopy, phonon spectrum and thermal properties from given force constants (15 atoms): 5 s on 4 vCPUs (AMD EPYC).", "phonopy, phonon density of states from given force constants (15 atoms): 3 s on 4 vCPUs (AMD EPYC).", "phonopy, phonon dispersion from given force constants (15 atoms): 1 s on 4 vCPUs (AMD EPYC).", "Together these used 25 vCPU-hours."]}}